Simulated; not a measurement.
{"formula": "ZrCo5Ga7", "space_group": "Imm2", "property": "relaxed structure and formation energy", "method": {"name": "r²SCAN", "program": "dft", "known_error": "On magnetic metals in our tests, it missed measured formation enthalpies by 0.08 eV per atom and volumes by 2% on average. Its competing phases and elements may have used any of our builds. Put on one zero, their energies agreed within 0.13 meV per atom in nine of ten, but about one magnetic run in fifty ended in another state."}, "notes": ["A learned potential took the relaxation's first steps, and DFT finished it. No distortion of lower symmetry was looked for, except any that an order of spins or orbitals brings, so the crystal may be unstable against one.", "The hull is built from a list of measured and predicted phases of these elements, in the same method. Most of those were relaxed by a learned potential and then loosely by DFT, which in a few left the potential's cell as it was.", "In our tests the cohesive energies of 22 transition metals missed by 0.4 eV per atom on average, and a compound carries its elements' errors in proportion.", "The states at the Fermi level are averaged over about 0.1 eV.", "A label such as Co1 counts that element's sites, in the structure's order.", "The formation energy is relative to ω-Zr (lower in r²SCAN than its usual form), ferromagnetic fcc Co (lower in r²SCAN than its usual form) and α-Ga.", "Our list of phases has no other structure of this formula, so none was compared.", "r²SCAN puts the magnetic metals Cr, Fe and Co too low in energy beside many of their compounds, so one that has been made can seem unstable, most of all where that element is among its competing phases. In our tests, the formation energies of CoSb, Co₂P, Zr₂Co, HfCo₂, FeGe, FeSi and Cr₃Si lay about 0.1 to 0.2 eV per atom above measured ones, but those of Pt's alloys with Cr or Fe (CrPt₃, FePt, FePt₃ and Fe₃Pt) lay about as far below.", "r²SCAN can give a metal moments that are too large, or that the real one lacks, and can choose the wrong order."], "structure": {"cell": {"a": 4.918, "b": 8.563, "c": 8.37}, "sites": [["Zr", "2a", 0, 0, 0], ["Co", "2b", 0, 0.5, 0.2728], ["Co", "8e", 0.2443, 0.2568, 0.7515], ["Ga", "2a", 0, 0, 0.3509], ["Ga", "2a", 0, 0, 0.6654], ["Ga", "2b", 0, 0.5, 0.7306], ["Ga", "4d", 0, 0.3062, 0.4917], ["Ga", "4d", 0, 0.3423, 0.0156]], "relaxed_in": "r²SCAN", "before_relaxation": {"source": "a calculated one from the Alexandria database", "space_group": "Imm2", "cell": {"a": 5.073, "b": 8.465, "c": 8.299}, "sites": [["Zr", "2a", 0, 0, 0], ["Co", "2b", 0, 0.5, 0.2699], ["Co", "8e", 0.2421, 0.2581, 0.7536], ["Ga", "2a", 0, 0, 0.3444], ["Ga", "2a", 0, 0, 0.671], ["Ga", "2b", 0, 0.5, 0.7349], ["Ga", "4d", 0, 0.3056, 0.4906], ["Ga", "4d", 0, 0.3366, 0.0215]]}}, "values": {"formation_energy_eV_per_atom": -0.253, "energy_above_hull_meV_per_atom": 45, "cohesive_energy_eV_per_atom": 4.04, "band_gap_eV": 0.0, "states_at_fermi_level_per_eV_per_atom": 0.48, "unenhanced_sommerfeld_coefficient_mJ_per_K2_per_mol_of_atoms": 1.14, "density_g_per_cm3": 8.24, "volume_Å3_per_atom": 13.56, "magnetic_order": "ferromagnetic", "kind_of_order_is_decided_in_this_method": true, "net_moment_μB_per_formula_unit": 6.52, "dimensions_of_bonding": 3, "is_polar": true, "nearest_neighbours_Å": {"Co–Co": 2.4, "Co–Ga": 2.41, "Zr–Ga": 2.8}, "neighbours": {"Zr": "10 Ga at 2.80 to 3.13 Å and 10 Co (2 at 3.11, 4 at 3.22 and 4 at 3.26 Å)", "Co1": "6 Ga (2 at 2.47, 2 at 2.54 and 2 at 2.62 Å), 4 Co at 2.54 Å and 2 Zr at 3.11 Å [distorted icosahedron]", "Co2": "3 Co (1 at 2.40, 1 at 2.51 and 1 at 2.54 Å), 7 Ga at 2.41 to 2.62 Å and 2 Zr at 3.22 and 3.26 Å [icosahedron]", "Ga1": "4 Co at 2.57 Å, 9 Ga at 2.63 to 3.13 Å and 1 Zr at 2.94 Å", "Ga2": "6 Co (4 at 2.61 and 2 at 2.62 Å), 7 Ga (1 at 2.63, 2 at 3.00 and 4 at 3.07 Å) and 1 Zr at 2.80 Å", "Ga3": "4 Co at 2.41 Å, 6 Ga (2 at 2.60, 2 at 2.66 and 2 at 2.74 Å) and 2 Zr at 3.13 Å [distorted icosahedron]", "Ga4": "5 Co (2 at 2.43, 1 at 2.47 and 2 at 2.52 Å), 5 Ga at 2.60 to 3.00 Å and 2 Zr at 2.97 Å", "Ga5": "5 Co (2 at 2.49, 1 at 2.54 and 2 at 2.62 Å), 8 Ga at 2.70 to 3.13 Å and 1 Zr at 2.93 Å"}, "lowest_mixture_of_other_formulas": [{"formula": "ZrCo6Ga6", "space_group": "Immm", "share_of_atoms": 0.5, "formation_energy_eV_per_atom": -0.286, "structure_is_from": "Alexandria"}, {"formula": "ZrCoGa5", "space_group": "P4/mmm", "share_of_atoms": 0.269, "formation_energy_eV_per_atom": -0.412, "structure_is_from": "the Materials Project"}, {"formula": "CoGa", "space_group": "Pm-3m", "share_of_atoms": 0.231, "formation_energy_eV_per_atom": -0.189, "structure_is_from": "the Materials Project"}], "energy_above_that_mixture_meV_per_atom": 45}, "run_times": {"relaxation_and_ground_state": ["The learned potential PET-OMat, first guess at the structure, which DFT may not use (13 atoms): 12 s on 4 vCPUs (AMD EPYC).", "r²SCAN single point, 5 runs (13 atoms): from 19 s (180 k-points, light settings) to 46 s (180 k-points, spin-polarised, light settings) on 4 vCPUs, summing to 2.9 min.", "r²SCAN single point, 12 runs (spin-polarised): from 20 s (13 atoms, 180 k-points, light settings) to 50 s (26 atoms, 250 k-points) on 16 vCPUs (AMD EPYC), summing to 6.7 min.", "r²SCAN relaxation, 5 runs: from 19 s (13 atoms, 256 k-points, 6 steps) to 6.9 min (26 atoms, 128 k-points, spin-polarised, 6 steps) on 16 vCPUs, summing to 13 min.", "r²SCAN single point with band energies (13 atoms, 500 k-points, bands at 228 k-points, spin-polarised): 70 s on 16 vCPUs (AMD EPYC).", "Together these used 5.9 vCPU-hours."]}}